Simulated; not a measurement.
{"formula": "ScTiO3", "space_group": "R-3", "property": "lattice thermal conductivity", "of": {"temperature_K": 300}, "method": {"name": "harmonic phonons by finite displacements in r²SCAN+U", "program": "Our DFT code for the forces and phonopy 4.13 for the interpolation, with our own scripts for the force constants and sums", "known_error": "In our tests of r²SCAN, 11 of 136 crystals with a measured structure had an imaginary mode, and in 7 crystals whose lowest mode was at 20i to 73i cm⁻¹, VASP's lay within 9 cm⁻¹ of it."}, "notes": ["Wavevectors q are in the reciprocal axes of the conventional cell.", "The remaining notes are on the crystal's structure and ground state.", "r²SCAN+U can choose the wrong magnetic order, or give one to a crystal that really has none.", "A U can give moments to a compound with one d electron that really has none, as it does the metal SrVO₃, and VO₂, whose ions really pair."], "caution": "Some of these results are doubtful; see the notes after them.", "values": {"conductivity_W_per_m_K": null}, "structure": {"cell": {"a": 5.281, "c": 13.923}, "sites": [["Sc", "6c", 0, 0, 0.1443], ["Ti", "6c", 0, 0, 0.3501], ["O", "18f", 0.005, 0.3061, 0.2522]], "relaxed_in": "r²SCAN+U (U = 1.4 eV on Ti)", "starting_structure": "a calculated one from the Alexandria database"}, "ground_state": {"method": "r²SCAN+U", "program": "our DFT code", "energy_above_hull_meV_per_atom": 33, "magnetic_order": "antiferromagnetic"}, "notes_on_the_results": {"notes": ["No conductivity was calculated, since the Boltzmann equation needs every phonon to be real.", "There are imaginary modes at 4 of the 4 wavevectors that were calculated. The lowest calculated mode is 469i cm⁻¹ at q = (0, 1/2, 1). It has 87% of its kinetic energy on O, and moves the atoms mostly perpendicular to c. O moves furthest. So the crystal, as calculated, would distort at 0 K.", "In a magnet with a gap, an imaginary mode of over half the spectrum's highest frequency may mean that the electrons' calculated state is itself unstable, or nearly so, to another order of charges or orbitals. Its size may then be far off, and it needn't show that the real crystal distorts."]}, "run_times": {"this_property": ["Our DFT code, r²SCAN+U single point, 48 runs (spin-polarised): from 11 s (20 atoms, 108 k-points) to 1.8 min (40 atoms, 54 k-points) on 16 vCPUs (AMD EPYC), summing to 59 min.", "Our DFT code, PBEsol+U single point, 4 runs (20 atoms, spin-polarised): from 8 s (49 k-points) to 10 s (32 k-points, light settings) on 4 vCPUs (AMD EPYC), summing to 35 s.", "Our DFT code, PBEsol+U single point (20 atoms, 196 k-points, spin-polarised): 14 s on 16 vCPUs (AMD EPYC).", "Our DFT code, PBEsol+U search for the lowest filling of the orbitals, 2 runs (20 atoms, 16 k-points, spin-polarised, light settings): 3 to 41 s each on 4 vCPUs (AMD EPYC).", "Our DFT code, PBEsol+U relaxation (20 atoms, 49 k-points, spin-polarised, 6 steps): 8 s on 16 vCPUs (AMD EPYC).", "Our DFT code, PBEsol+U single point with band energies, 3 runs (20 atoms, 196 k-points, spin-polarised): from 12 s (bands at 15 k-points) to 15 s (bands at 48 k-points) on 16 vCPUs (AMD EPYC), summing to 41 s.", "Our DFT code, PBEsol+U DFPT permittivity and Born charges with their ground state (20 atoms, 64 k-points, 128-point k-mesh for the field's response in a reduced basis, spin-polarised): 3.7 min on 16 vCPUs (AMD EPYC).", "phonopy, phonon spectrum and thermal properties from given force constants (10 atoms): 7 s on 4 vCPUs (Intel Xeon).", "phonopy, phonon density of states from given force constants (10 atoms): 4 s on 4 vCPUs (Intel Xeon).", "Together these used 17 vCPU-hours."]}}